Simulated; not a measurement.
{"formula": "BaPdCuAl", "space_group": "R3m", "property": "relaxed structure and formation energy", "method": {"name": "r²SCAN", "program": "dft", "known_error": "On alloys and other crystals with few anions or none in our tests, it missed measured formation enthalpies by 0.05 eV per atom and volumes by 1.5% on average. Its competing phases and elements may have used any of our builds. Put on one zero, their energies agreed within 0.13 meV per atom in nine of ten, but about one magnetic run in fifty ended in another state."}, "notes": ["A learned potential took the relaxation's first steps, and DFT finished it. No distortion of lower symmetry was looked for, except any that an order of spins or orbitals brings, so the crystal may be unstable against one.", "The hull is built from a list of measured and predicted phases of these elements, in the same method. Most of those were relaxed by a learned potential and then loosely by DFT, which in a few left the potential's cell as it was.", "In our tests the cohesive energies of 22 transition metals missed by 0.4 eV per atom on average, and a compound carries its elements' errors in proportion.", "The states at the Fermi level are averaged over about 0.1 eV.", "The formation energy is relative to bcc Ba, fcc Pd (ferromagnetic in r²SCAN, unlike the real metal; the moments lower that metal by about 10 meV per Pd atom), fcc Cu and fcc Al.", "Our list of phases has no other structure of this formula, so none was compared."], "values": {"formation_energy_eV_per_atom": -0.491, "energy_above_hull_meV_per_atom": 8, "cohesive_energy_eV_per_atom": 3.9, "band_gap_eV": 0.0, "states_at_fermi_level_per_eV_per_atom": 0.63, "unenhanced_sommerfeld_coefficient_mJ_per_K2_per_mol_of_atoms": 1.48, "density_g_per_cm3": 5.87, "volume_Å3_per_atom": 23.64, "magnetic_order": "none", "dimensions_of_bonding": 3, "is_polar": true, "nearest_neighbours_Å": {"Pd–Al": 2.55, "Cu–Al": 2.56, "Ba–Cu": 3.2}, "neighbours": {"Ba": "4 Cu (1 at 3.20 and 3 at 3.55 Å), 4 Pd (1 at 3.25 and 3 at 3.52 Å) and 6 Al (3 at 3.76 and 3 at 3.86 Å)", "Pd": "3 Al at 2.55 Å, 3 Cu at 2.64 Å and 4 Ba (1 at 3.25 and 3 at 3.52 Å)", "Cu": "3 Al at 2.56 Å, 3 Pd at 2.64 Å and 4 Ba (1 at 3.20 and 3 at 3.55 Å)", "Al": "3 Pd at 2.55 Å, 3 Cu at 2.56 Å and 6 Ba (3 at 3.76 and 3 at 3.86 Å)"}, "lowest_mixture_of_other_formulas": [{"formula": "PdAl", "space_group": "P2_13", "share_of_atoms": 0.306, "formation_energy_eV_per_atom": -0.926, "structure_is_from": "the Materials Project"}, {"formula": "Ba2Pd", "space_group": "R3m", "share_of_atoms": 0.292, "formation_energy_eV_per_atom": -0.452, "structure_is_from": "OQMD"}, {"formula": "BaCu2Al", "space_group": "R-3m", "share_of_atoms": 0.222, "formation_energy_eV_per_atom": -0.224, "structure_is_by_analogy": true}, {"formula": "Cu10Al3", "space_group": "P6_3/m", "share_of_atoms": 0.181, "formation_energy_eV_per_atom": -0.188, "structure_is_by_analogy": true}], "energy_above_that_mixture_meV_per_atom": 8}, "structure": {"cell": {"a": 4.381, "c": 17.071}, "sites": [["Ba", "3a", 0, 0, 0], ["Pd", "3a", 0, 0, 0.1902], ["Cu", "3a", 0, 0, 0.8125], ["Al", "3a", 0, 0, 0.504]], "relaxed_in": "r²SCAN", "before_relaxation": {"source": "a calculated one from the Alexandria database", "space_group": "R3m", "cell": {"a": 4.414, "c": 17.189}, "sites": [["Ba", "3a", 0, 0, 0], ["Pd", "3a", 0, 0, 0.1911], ["Cu", "3a", 0, 0, 0.811], ["Al", "3a", 0, 0, 0.504]]}}, "notes_on_the_results": {"notes": ["The relaxed crystal is itself among the listed phases, one from Alexandria.", "No lower state came from starting with parallel spins."]}, "run_times": {"relaxation_and_ground_state": ["The learned potential PET-MAD, first guess at the structure, which DFT may not use (4 atoms): 9 s on 4 vCPUs (Intel Xeon).", "r²SCAN single point, 4 runs (4 atoms): from 7 s (320 k-points, light settings) to 13 s (320 k-points, spin-polarised, light settings) on 4 vCPUs (AMD EPYC), summing to 38 s.", "r²SCAN relaxation (4 atoms, 500 k-points, 4 steps): 13 s on 4 vCPUs (AMD EPYC).", "r²SCAN relaxation (4 atoms, 2,560 k-points, 6 steps): 20 s on 16 vCPUs (AMD EPYC).", "r²SCAN single point with band energies (4 atoms, 500 k-points, bands at 264 k-points): 20 s on 4 vCPUs (AMD EPYC).", "Together these used 11 vCPU-minutes."]}}